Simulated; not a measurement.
{"formula": "Ba3In2WO9", "space_group": "P-3m1", "property": "elastic stiffness", "method": {"name": "r²SCAN, from the stresses under strains of about 1% with the atoms relaxed, at 0 K", "program": "dft", "known_error": "In our tests of r²SCAN on semiconductors and insulators without moments, the bulk modulus was typically 6% from the measured one (167 crystals), and the shear modulus 4%, mostly too high (57)."}, "notes": ["The constants are the independent ones, in Voigt's notation, with x along a and y in the plane of a and b.", "The first three moduli are a polycrystal's, as Hill's means of Reuss's and Voigt's bounds, and they give the sound speeds and the Debye temperature. The hydrostatic bulk modulus is a single crystal's, in the limit of zero pressure. The minimum conductivity is Cahill's estimate of what vibrations alone would carry in the same solid fully disordered, at high temperature, and isn't the crystal's.", "An elastically stable crystal can still have unstable vibrations.", "The values leave out spin–orbit coupling.", "The remaining notes are on the crystal's structure and ground state.", "The gap in r²SCAN is typically 20 to 30% too narrow, by our tests."], "caution": "The crystal's structure or ground state is in some doubt; see the notes after the results.", "structure": {"cell": {"a": 5.891, "c": 7.215}, "sites": [["Ba", "1a", 0, 0, 0], ["Ba", "2d", "1/3", "2/3", 0.3129], ["In", "2d", "1/3", "2/3", 0.8325], ["W", "1b", 0, 0, 0.5], ["O", "3e", 0.5, 0, 0], ["O", "6i", 0.1552, 0.8448, 0.6522]], "relaxed_in": "r²SCAN", "starting_structure": "a calculated one from the Materials Project"}, "values": {"bulk_modulus_GPa": 142, "shear_modulus_GPa": 76.2, "young_modulus_GPa": 194, "poisson_ratio": 0.27, "elastically_stable": true, "elastic_constants_GPa": {"C11": 243, "C12": 92.0, "C13": 89.1, "C33": 256, "C44": 74.5, "C14": 2.7}, "density_g_per_cm3": 7.42, "hydrostatic_bulk_modulus_GPa": 142, "bulk_modulus_bounds_GPa": [142, 142], "shear_modulus_bounds_GPa": [76.1, 76.2], "universal_anisotropy_index": 0.01, "bulk_over_shear_modulus": 1.87, "young_moduli_along_x_y_z_GPa": [194, 194, 208], "linear_compressibilities_along_x_y_z_per_TPa": [2.39, 2.39, 2.25], "longitudinal_sound_speed_km_per_s": 5.73, "transverse_sound_speed_km_per_s": 3.2, "mean_sound_speed_km_per_s": 3.57, "debye_temperature_K": 436, "minimum_lattice_thermal_conductivity_W_per_m_K": 1.1}, "ground_state": {"method": "r²SCAN", "program": "dft", "energy_above_hull_meV_per_atom": 8, "magnetic_order": "none"}, "notes_on_the_results": {"notes": ["The remaining notes are on the crystal's structure and ground state.", "The crystal lies 8 meV per atom above another structure of this formula, one from the Materials Project in space group Immm."]}, "run_times": {"this_property": ["r²SCAN relaxation in a fixed cell for the elastic constants, 4 runs (15 atoms, 100 k-points, 5 steps): 13 to 15 s each on 16 vCPUs (AMD EPYC), summing to 56 s."]}}